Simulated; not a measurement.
{"formula": "RuO2", "space_group": "Pa-3", "property": "phonon-limited electrical resistivity", "method": {"name": "An attempt at harmonic phonons and their coupling to the electrons by linear response in r²SCAN, without spin–orbit coupling, and then at the Boltzmann equation, whose result our own script scales to the converged plasma energy", "program": "dft", "known_error": "In our tests it gave 0.35 to 1.6 times the measured resistivities of 37 compounds, and typically 0.85 times."}, "notes": ["The remaining notes are on the crystal's structure and ground state.", "A real form can lie above another if it is made at high pressure or temperature. DFT can also misrank two forms, as r²SCAN puts rutile above anatase, and hcp Co above bcc.", "Without a U, r²SCAN can turn an insulating oxide or halide with moments into a metal.", "r²SCAN can give a metal moments that are too large, or that the real one lacks, and can choose the wrong order."], "caution": "Some of these results are doubtful; see the notes after them.", "structure": {"cell": {"a": 4.848}, "sites": [["Ru", "4a", 0, 0, 0], ["O", "8c", 0.3503, 0.3503, 0.3503]], "relaxed_in": "r²SCAN", "starting_structure": "a calculated one from the Materials Project"}, "values": {"resistivity_300K_microohm_cm": null}, "ground_state": {"method": "r²SCAN", "program": "dft", "energy_above_hull_meV_per_atom": 74, "magnetic_order": "antiferromagnetic"}, "notes_on_the_results": {"notes": ["No value is given. The ground state has moments, which a run in PBEsol didn't keep, and this calculation is of the crystal without them.", "The run's numbers follow all the same. They may be far off.", "The DFT code relaxed the crystal again in r²SCAN, where its volume is 0.6% smaller. Linear response gave its harmonic phonons and their coupling to the electrons, on a mesh that stands for a supercell 15 Å wide. The electrons' smearing of 0.4 eV, with which the phonons were calculated, can hide a weak charge-density wave. For the sums over the Fermi surface, the phonons and their coupling were interpolated onto a much denser mesh.", "By the Boltzmann equation, phonons give a perfect crystal 20.4 μΩ cm at 300 K.", "Carriers, in r²SCAN: a plasma energy of 3.22 eV, 0.51 states per eV per atom at the Fermi level, and a root mean square speed of 0.27 × 10⁶ m/s. The density of states is averaged over much less than 0.1 eV, and a mean over that range differs from it.", "Scattering: λ = 0.27, and λ_tr = 0.29 with each collision counted by how much it turns the current. Half of λ_tr comes from phonons under 64.2 meV. The lifetime, by Drude's formula, is 23.1 fs.", "In μΩ cm, the resistivity is 1207 λ_tr over the square of the plasma energy in eV, times 0.69 for how fully 300 K excites the phonons, and times 0.88 for the rest: the current favours the states that scatter least, and the bands change within kT of the Fermi level. With only the temperature and the phonons' excitation changed, as in Ziman's formula, it rises by 0.557% per K at 300 K, and falls to 0.71 μΩ cm at 77 K, where that formula errs high. Half of the resistivity at 77 K comes from phonons under 25.6 meV.", "The mean free path, weighted by the current, is 8.01 nm. A square wire 8 nm wide along an edge of the cubic cell would have 41.2 μΩ cm, if its walls scatter every electron diffusely. Wires in other directions may differ: in our two tests on cubic metals, they gave up to 7% more in NiAl, and about twice as much in ReO₃.", "By Drude's formula, the resistivity is scaled from the plasma energy on the Fermi surface's mesh to the converged one. The mean free path isn't scaled, and its change with the mesh isn't given. With an eighth of the points on the mesh for the Fermi surface, the resistivity comes out 1% lower, and the wire's differs by 3%. The full mesh's density of states is within 3% of the converged one. The phonons' own mesh wasn't refined. The phonons were calculated directly at none of the wavevectors that would double the primitive cell, so an instability there could be missed.", "The remaining notes are on the crystal's structure and ground state.", "The crystal lies 74 meV per atom above another structure of this formula, a measured one (COD 9007541) in space group P4_2/mnm.", "The ground state leaves out spin–orbit coupling, which is strong on Ru, and can change or remove the moments, and with them the order and any gap."]}, "run_times": {"this_property": ["r²SCAN single point, 2 runs (12 atoms): 5 s (5×5×5 k-mesh) and 9 s (864 k-points) on 4 vCPUs (AMD EPYC).", "r²SCAN relaxation (12 atoms, 432 k-points, 5 steps): 9 s on 16 vCPUs (AMD EPYC).", "r²SCAN DFPT electron–phonon coupling with its ground state, Boltzmann resistivity and Eliashberg equations (12 atoms, 6×6×6 k-mesh, 3×3×3 q-mesh, 18×18×18 fine k- and q-mesh): 54 min on 60 vCPUs (Intel Xeon).", "Together these used 54 vCPU-hours."]}}